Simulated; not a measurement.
{"formula": "WPt9Cu2", "space_group": "P4/mmm", "property": "optical response and colour of a metal", "method": {"name": "r²SCAN", "program": "dft", "known_error": "In our tests on 21 metals, its reflectance near 633 nm missed the measured one by 4 percentage points in the median, but by 19 to 28 in copper, TiN and AuAl₂, and in an earlier test by 38 in VN."}, "notes": ["The spectrum is that of independent particles, without local fields or spin–orbit coupling. The free electrons' damping isn't calculated, but taken as 0.1 eV. The transitions between bands are smeared by 0.1 eV, and their lifetimes, which would smooth peaks and dips, are left out.", "A reflectance is a flat surface's at normal incidence, and the colour is that of its mirror reflection in daylight. They and ε are means over polarisations. The film is free-standing and has that mean ε, and the sunlight is AM1.5G. The sphere is far smaller than the wavelength, and a value for a range is a mean over photon energy.", "The lowest plasmon is taken as the first energy at which ε₁ rises through zero with an ε₂ under 2, or under 5 if that zero is sharp."], "structure": {"cell": {"a": 3.897, "c": 11.619}, "sites": [["W", "1a", 0, 0, 0], ["Pt", "1c", 0.5, 0.5, 0], ["Pt", "2e", 0, 0.5, 0.5], ["Pt", "2h", 0.5, 0.5, 0.3341], ["Pt", "4i", 0, 0.5, 0.1661], ["Cu", "2g", 0, 0, 0.338]], "relaxed_in": "r²SCAN", "starting_structure": "a calculated one from the Alexandria database"}, "values": {"unscreened_plasma_energy_of_free_electrons_eV": 4.2, "least_unscreened_plasma_energy_over_polarisations_eV": 3.39, "polarisation_of_plasmon_and_onset": "across c", "lowest_plasmon_eV": null, "interband_onset_eV": null, "reflectance_percent": {"450 nm": 64, "550 nm": 69, "633 nm": 72, "650 nm": 72}, "permittivity_at_633_nm": {"ε1": -17, "ε2": 34}, "interband_ε2": {"0.5 eV": 102, "0.75 eV": 74, "1 eV": 63, "1.25 eV": 52, "1.5 eV": 63, "2 eV": 32, "3 eV": 18, "5 eV": 6.1}, "plasmonic_quality_−ε1/ε2_at_633_nm": 0.52, "colour_CIELAB": {"L*": 86, "a*": 1, "b*": 4, "C*": 4}, "sunlight_absorbed_by_an_opaque_piece_percent": 30, "daylight_through_a_10_nm_film_percent": 13, "width_of_hyperbolic_range_eV": 0.0, "absorption_of_a_small_sphere_in_water_um2_per_um3": {"400 to 700 nm": 10, "700 to 1350 nm": 2.5}, "mean_interband_ε2_from_800_to_2500_nm": 67}, "ground_state": {"method": "r²SCAN", "program": "dft", "energy_above_hull_meV_per_atom": 40, "magnetic_order": "none"}, "notes_on_the_results": {"notes": ["The free electrons' plasma energy is 4.20 eV (4.5 across c and 3.4 along c). The plasmon is given for light polarised across c, where the crystal conducts best. That polarisation's ε₁ first rises through zero at 6.99 eV, but with an ε₂ of 4.3 that is too damped to count as a plasmon. With such a loss a zero counts only if its width is under a fifth of its energy, and this one's width is more than that energy. That polarisation has no plasmon up to 24 eV.", "For light polarised across c, the ε₂ of the transitions between bands is already over 1 at 0.3 eV, the lowest energy that is looked at, so no onset is given.", "The absorption of a small sphere of it in water has no strong, clear peak between 0.5 and 5 eV, but rises to 87 μm² per μm³ by 5 eV. The sphere's plasmon needs ε₁ near −3.5 and a small ε₂.", "From 0.52 eV to 1.57 eV, ε₁ is negative for one polarisation and positive for another, and that is the widest of several such stretches. But to count as hyperbolic it has to be larger in size than ε₂ in both, and no such range is 0.05 eV wide. Within that stretch it comes nearest at 1.49 eV, where ε is −10 + 59i across c and 13 + 70i along c."]}, "run_times": {"this_property": ["r²SCAN single point with independent-particle optics (12 atoms, 324 k-points, 162-point k-mesh for the optics, 214 bands, k·p interpolation between the k-points): 2.0 min on 4 vCPUs (AMD EPYC)."]}}